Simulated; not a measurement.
{"series": "Capture at the levels of Li_Zn in crystalline InGaZnO₄, with Ga and Zn ordered in rows", "what_changes": "the charge", "about": "These values are gathered from the members' own records, and the series may have further members that aren't given here. A pair of members is compared in the methods that have both. The methods disagree on it if two put it in opposite orders, each by more than any stated margin, and it's otherwise too close to tell if one is within that margin. Signs are counted likewise. A percentage is null where the mean size is within the margin. Agreement between methods doesn't show that they're right.", "quantities": [{"quantity": "the level above the valence band, in eV", "methods_and_checks": ["DFT, in supercells of 120 to 224 sites, with the screened hybrid HSE06, r²SCAN with 1/ε∞ of exact exchange (DD-r²SCAN), the middle-range hybrid HISS and plain r²SCAN. Each has its own band edges and its own curves, along the line between the two charges' minima. A small v is a vacancy. HSE06's levels passed their lab check, missing 55 measured ones, mostly in Si, Ge and GaN, by 0.13 eV on average (10% of the gap), while HISS's and r²SCAN's failed it. HSE06's differences within a host missed by 0.14 eV, nearly their own mean size, its only three in oxides were about 0.4 eV too shallow, and no gate oxide or silicon nitride was checked."], "members": [{"member": "(+1/0)", "note": "Its own record has further notes."}, {"member": "(0/-1)", "note": "Its own record has further notes.", "HSE06": 0.62, "DD-r²SCAN": 1.29, "HISS": 1.18}]}, {"quantity": "the mean of the two charges' relaxation energies, in eV", "methods_and_checks": ["DFT, in supercells of 120 to 224 sites, with the screened hybrid HSE06, r²SCAN with 1/ε∞ of exact exchange (DD-r²SCAN), the middle-range hybrid HISS and plain r²SCAN. Each has its own band edges and its own curves, along the line between the two charges' minima. A small v is a vacancy. These missed their lab check: 20 in HSE06, mostly in GaN, were too large by 0.17 eV on average (53% of their mean), as an offset and not a factor, though changes within a host were good to 28%."], "members": [{"member": "(+1/0)", "note": "Its own record has further notes. HSE06's, DD-r²SCAN's and HISS's rest on an extended curve."}, {"member": "(0/-1)", "note": "Its own record has further notes. HSE06's, DD-r²SCAN's and HISS's rest on an extended curve.", "HSE06": 1.32, "DD-r²SCAN": 1.46, "HISS": 1.57}]}, {"quantity": "the classical barrier to capturing an electron, in eV, where the level is in the gap and the curves give one under 2.5", "methods_and_checks": ["DFT, in supercells of 120 to 224 sites, with the screened hybrid HSE06, r²SCAN with 1/ε∞ of exact exchange (DD-r²SCAN), the middle-range hybrid HISS and plain r²SCAN. Each has its own band edges and its own curves, along the line between the two charges' minima. A small v is a vacancy. These missed their lab check: half of 16 in HSE06 were 0.12 to 2.3 eV where the measured activation energy is under 0.09, so a high one doesn't show that the real capture is slow."], "members": [{"member": "(+1/0)", "note": "Its own record has further notes. HSE06's, DD-r²SCAN's and HISS's rest on an extended curve."}, {"member": "(0/-1)", "note": "Its own record has further notes."}]}, {"quantity": "the classical barrier to capturing a hole, in eV, where the level is in the gap and the curves give one under 2.5", "methods_and_checks": ["DFT, in supercells of 120 to 224 sites, with the screened hybrid HSE06, r²SCAN with 1/ε∞ of exact exchange (DD-r²SCAN), the middle-range hybrid HISS and plain r²SCAN. Each has its own band edges and its own curves, along the line between the two charges' minima. A small v is a vacancy. These missed their lab check: half of 16 in HSE06 were 0.12 to 2.3 eV where the measured activation energy is under 0.09, so a high one doesn't show that the real capture is slow."], "members": [{"member": "(+1/0)", "note": "Its own record has further notes. HSE06's, DD-r²SCAN's and HISS's rest on an extended curve."}, {"member": "(0/-1)", "note": "Its own record has further notes. HSE06's, DD-r²SCAN's and HISS's rest on an extended curve.", "DD-r²SCAN": 0.0, "HISS": 0.03}]}]}